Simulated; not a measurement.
{"formula": "Na2MnNp2S6", "space_group": "C2/m", "property": "relaxed structure and formation energy", "method": {"name": "r²SCAN", "program": "dft", "known_error": "On compounds of Pa to Cm in our tests, with or without rVV10, it missed over 50 measured formation enthalpies by 0.07 to 0.08 eV per atom and 147 volumes by 2.2% on average."}, "notes": ["A learned potential took the relaxation's first steps, and DFT finished it. No distortion of lower symmetry was looked for, except any that an order of spins or orbitals brings, so the crystal may be unstable against one.", "The values with spin–orbit coupling rest on a further run, with no atom moved and the spins started along c. All the others leave it out. With Pa to Cm we haven't tested the coupling's effect on the formation energy against measurement, and it can differ much between functionals and between programs.", "The hull is built from a list of measured and predicted phases of these elements, in the same method. Most of those were relaxed by a learned potential and then loosely by DFT, which in a few left the potential's cell as it was.", "In our tests the cohesive energies of 22 transition metals missed by 0.4 eV per atom on average, and a compound carries its elements' errors in proportion.", "In our tests the cohesive energies of Th to Cm missed by up to 1 eV per atom.", "A label such as S1 counts that element's sites, in the structure's order.", "Our list of phases has no other structure of this formula, so none was compared.", "A partly filled 5f shell has several states in r²SCAN, and a calculation can end in one that is up to 0.1 eV per atom above the lowest, with another gap and another ranking of the magnetic orders.", "The moments on neptunium are the spins alone, without the orbital moment, which opposes the spin and is usually as large or larger. The real moments on neptunium, and their order, may be quite different, or they may vanish.", "Neptunium has no stable isotope, so this crystal is radioactive.", "r²SCAN can choose the wrong magnetic order, or give one to a crystal that really has none."], "structure": {"cell": {"a": 6.758, "b": 11.804, "c": 7.004, "beta": 108.09}, "sites": [["Na", "4g", 0, 0.1639, 0], ["Mn", "2c", 0, 0, 0.5], ["Np", "4h", 0, 0.335, 0.5], ["S", "4i", 0.2467, 0, 0.2857], ["S", "8j", 0.2361, 0.169, 0.7203]], "relaxed_in": "r²SCAN", "before_relaxation": {"source": "a calculated one from the Alexandria database", "space_group": "C2/m", "cell": {"a": 6.688, "b": 11.64, "c": 7.065, "beta": 107.8}, "sites": [["Na", "4g", 0, 0.1653, 0], ["Mn", "2c", 0, 0, 0.5], ["Np", "4h", 0, 0.3347, 0.5], ["S", "4i", 0.2453, 0, 0.2886], ["S", "8j", 0.2322, 0.165, 0.7154]]}}, "values": {"formation_energy_eV_per_atom": -1.63, "energy_above_hull_meV_per_atom": 41, "cohesive_energy_eV_per_atom": 4.52, "band_gap_eV": 0.9, "gap_is_direct": true, "least_direct_gap_eV": 0.9, "density_g_per_cm3": 4.8, "volume_Å3_per_atom": 24.14, "magnetic_order": "antiferromagnetic", "kind_of_order_is_decided_in_this_method": true, "net_moment_μB_per_formula_unit": 0.0, "formation_energy_with_spin_orbit_eV_per_atom": -1.626, "band_gap_with_spin_orbit_eV": 0.84, "dimensions_of_bonding": 3, "is_polar": false, "nearest_neighbours_Å": {"Mn–S": 2.57, "Np–S": 2.69, "Na–S": 2.89}, "neighbours": {"Na": "6 S (2 at 2.89, 2 at 2.91 and 2 at 2.96 Å) [NaS₆ octahedron, angles 82 to 99°]", "Mn": "6 S (2 at 2.57 and 4 at 2.72 Å) [MnS₆ octahedron, angles 85 to 95°]", "Np": "6 S (2 at 2.69, 2 at 2.70 and 2 at 2.72 Å) [NpS₆ octahedron, angles 85 to 96°]", "S1": "1 Mn at 2.57 Å, 2 Np at 2.72 Å and 2 Na at 2.91 Å", "S2": "2 Np at 2.69 and 2.70 Å, 1 Mn at 2.72 Å and 2 Na at 2.89 and 2.96 Å"}, "shortest_distances_of_other_pairs_Å": {"Na–Na": 3.87, "Np–Np": 3.89, "Mn–Np": 3.9}, "lowest_mixture_of_other_formulas": [{"formula": "Na2NpS3", "space_group": "C2/m", "share_of_atoms": 0.545, "formation_energy_eV_per_atom": -1.746, "structure_is_by_analogy": true}, {"formula": "MnS", "space_group": "F-43m", "share_of_atoms": 0.182, "formation_energy_eV_per_atom": -1.12, "structure_is_from": "the Materials Project"}, {"formula": "Np3S5", "space_group": "Pnma", "share_of_atoms": 0.182, "formation_energy_eV_per_atom": -2.105, "structure_is_from": "the Materials Project"}, {"formula": "NpS3", "space_group": "P2_1/m", "share_of_atoms": 0.091, "formation_energy_eV_per_atom": -1.451, "structure_is_by_analogy": true}], "energy_above_that_mixture_meV_per_atom": 41}, "notes_on_the_results": {"notes": ["Through its 6 S, Na shares edges with 3 Na, 2 Mn and 4 Np, and corners with 2 Mn and 4 Np. Through its 6 S, Mn shares edges with 4 Na and 6 Np, and corners with 4 Na. Through its 6 S, Np shares edges with 4 Na, 3 Mn and 3 Np, and corners with 4 Na.", "The formation energy is relative to bcc Na, antiferromagnetic δ-Mn (lower in r²SCAN than its usual form), α-Np and orthorhombic S₈.", "The MnS in the mixture lies 45 meV per atom below its usual form, which is in space group Fm-3m (COD 9008675).", "Its gap is called direct or indirect in the zone of the magnetic cell, which is twice as large as the crystal's primitive cell and folds its bands. r²SCAN puts the filled 5f levels of neptunium too high and the empty ones too low, so the real gap may be much wider than r²SCAN's."]}, "run_times": {"relaxation_and_ground_state": ["The learned potential PET-OMat, first guess at the structure, which DFT may not use (11 atoms): 8 s on 4 vCPUs (Intel Xeon).", "r²SCAN single point (11 atoms, 36 k-points, spin-polarised): 41 s on 4 vCPUs (AMD EPYC).", "r²SCAN single point, 21 runs (spin-polarised): from 22 s (11 atoms, 135 k-points, light settings) to 24 min (22 atoms, 90 k-points) on 16 vCPUs (Intel Xeon), summing to 64 min.", "r²SCAN relaxation, 4 runs (spin-polarised): from 2.5 min (11 atoms, 80 k-points, 5 steps) to 5.7 min (11 atoms, 160 k-points, 7 steps) on 16 vCPUs (Intel Xeon), summing to 15 min.", "r²SCAN single point with band energies, 3 runs (22 atoms, spin-polarised): from 9.2 min (30 k-points, bands at 12 k-points) to 25 min (90 k-points, bands at 24 k-points) on 16 vCPUs (Intel Xeon), summing to 54 min.", "r²SCAN+SOC single point with band energies (22 atoms, 30 k-points, bands at 12 k-points): 12 min on 16 vCPUs (Intel Xeon).", "Together these used 39 vCPU-hours."]}}